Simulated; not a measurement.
{"formula": "BaMgGe", "space_group": "P4/nmm", "property": "pair of antisites", "of": {"defect": "Ba and Mg on each other's sites", "charge": 0}, "method": {"name": "r²SCAN supercell, relaxed in a fixed cell", "program": "dft", "known_error": "It wasn't checked against measurement; in our tests larger cells changed it by up to 0.52 eV, and may change it by more where the two atoms aren't neighbours or leave their sites."}, "notes": ["Two nearby atoms of unlike elements, from among Ba, Ge and Mg, were exchanged in a supercell of 48 atoms that repeats every 12.2 Å, and all atoms were relaxed in the fixed cell."], "caution": "The crystal's structure or ground state is in some doubt; see the notes after the results.", "values": {"energy_to_exchange_two_nearby_atoms_eV": 2.97}, "structure": {"origin_choice": 2, "cell": {"a": 4.675, "c": 7.899}, "sites": [["Ba", "2c", 0.25, 0.25, 0.3379], ["Mg", "2a", 0.75, 0.25, 0], ["Ge", "2c", 0.25, 0.25, 0.795]], "relaxed_in": "r²SCAN", "starting_structure": "a measured one from the Crystallography Open Database"}, "ground_state": {"method": "r²SCAN", "program": "dft", "energy_above_hull_meV_per_atom": 0, "magnetic_order": "none"}, "notes_on_the_results": {"notes": ["The cheapest pair that stays exchanged is Ba–Mg (3.55 Å), whose exchange takes 2.97 eV.", "The mean distance to the atoms that were nearest to each site goes from 3.52 to 3.52 Å with Mg on Ba's site (3 Mg, 1 Ba and 5 Ge, which end at 2.85 to 4.17 Å) and from 2.84 to 3.11 Å with Ba on Mg's site (4 Ge). Those atoms are each site's nearest before the swap, and needn't be so afterwards. The distances that shorten by 0.4 Å or more, to under 3.6 Å, are 1 Mg–Mg from 3.55 to 3.00 Å and 2 Ge–Mg from 3.47 to 2.85 Å. One Mg atom moves by 0.8 Å.", "A learned potential (PET-OMat) gave DFT its first guesses, and found no other low minimum by pushing the atoms around this pair, leaving aside any in which it goes back. Also relaxed: Ge–Mg (2.84 Å), 0.29 eV higher; Ba–Ge (3.61 Å), 3.03 eV higher; Ba–Ge (4.29 Å) from a pushed guess, 3.72 eV higher; Ba–Ge (4.29 Å) from its first guess, 3.83 eV higher. Part of that comparison is only on the relaxation's coarser k-points. Ba–Ge (3.47 Å) doesn't count, since on relaxing one of the two atoms goes back to its own site.", "The remaining notes are on the crystal's structure and ground state.", "Learned potentials relaxed some other structures of this formula and put them higher, and DFT didn't calculate them, so one may still be lower."]}, "run_times": {"this_property": ["The learned potential PET-OMat, relaxations of a supercell with an antisite pair, 2 runs (48 atoms): 26 s (1 defect position) and 41 s (4 defect positions) on 16 vCPUs (AMD EPYC).", "r²SCAN relaxation in a fixed cell, 8 runs (48 atoms, 16 k-points): from 28 s (7 steps) to 93 s (14 steps) on 16 vCPUs (AMD EPYC), summing to 7.0 min.", "r²SCAN single point, 2 runs (6 atoms): 6 s (128 k-points) and 17 s (1,000 k-points) on 4 vCPUs (AMD EPYC).", "r²SCAN single point, 3 runs (48 atoms, 5×5×5 k-mesh): 78 s to 2.3 min each on 16 vCPUs (AMD EPYC), summing to 5.7 min.", "Together these used 3.7 vCPU-hours.", "Its runs, timed or not, include those on the perfect crystal."]}}